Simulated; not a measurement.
{"formula": "VRhPdCu", "space_group": "P4mm", "property": "Bader charges", "method": {"name": "r²SCAN, with Bader's analysis of the density", "program": "our DFT code", "known_error": "In our tests on over 100 crystals, our DFT code's and VASP's mean charges of an element differed by 0.01 e in the median, and by about 0.3 e at most, in perchlorates, where our DFT code's match a calculation with all the electrons."}, "notes": ["A Bader charge is not an oxidation state: in a salt it's usually smaller, and in an alloy it also counts how the atoms share the space.", "Our own script averages the atoms' charges, and gives any maximum of the density on a bond between two like atoms of a non-metal or metalloid to those atoms.", "Electrons between the atoms, as in an electride, count as an atom's unless the density has a maximum there.", "The remaining notes are on the crystal's structure and ground state.", "r²SCAN can give a metal moments that are too large, or that the real one lacks, and can choose the wrong order."], "structure": {"cell": {"a": 3.097, "c": 5.627}, "sites": [["V", "1a", 0, 0, 0], ["Rh", "1b", 0.5, 0.5, 0.2236], ["Pd", "1b", 0.5, 0.5, 0.7256], ["Cu", "1a", 0, 0, 0.4791]], "relaxed_in": "r²SCAN", "starting_structure": "a calculated one from the Alexandria database"}, "values": {"mean_charges_e": {"V": 1.26, "Rh": -0.72, "Pd": -0.62, "Cu": 0.09}, "mean_basin_volumes_Å3": {"V": 9.4, "Rh": 16.5, "Pd": 16.8, "Cu": 11.3}}, "ground_state": {"method": "r²SCAN", "program": "our DFT code", "energy_above_hull_meV_per_atom": 57, "magnetic_order": "antiferromagnetic"}, "run_times": {"this_property": ["Our DFT code, r²SCAN single point with Bader charges (8 atoms, 1,936 k-points, spin-polarised): 55 s on 16 vCPUs (AMD EPYC)."]}}